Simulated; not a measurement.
{"formula": "CsK2SbS4", "space_group": "I-42m", "property": "Bader charges", "method": {"name": "r²SCAN+rVV10, with Bader's analysis of the density", "program": "our DFT code", "known_error": "In our tests on over 100 crystals, our DFT code's and VASP's mean charges of an element differed by 0.01 e in the median, and by about 0.3 e at most, in perchlorates, where our DFT code's match a calculation with all the electrons."}, "notes": ["A Bader charge is not an oxidation state: in a salt it's usually smaller, and in an alloy it also counts how the atoms share the space.", "Our own script averages the atoms' charges, and gives any maximum of the density on a bond between two like atoms of a non-metal or metalloid to those atoms.", "The values leave out spin–orbit coupling.", "The remaining notes are on the crystal's structure and ground state.", "The gap in r²SCAN+rVV10 is typically 20 to 30% too narrow, by our tests."], "values": {"mean_charges_e": {"Cs": 0.82, "K": 0.83, "Sb": 1.69, "S": -1.04}, "mean_basin_volumes_Å3": {"Cs": 41.3, "K": 23.3, "Sb": 19.3, "S": 40.7}}, "structure": {"cell": {"a": 7.937, "c": 8.725}, "sites": [["Cs", "2a", 0, 0, 0], ["K", "4d", 0, 0.5, 0.25], ["Sb", "2b", 0, 0, 0.5], ["S", "8i", 0.1747, 0.1747, 0.3534]], "relaxed_in": "r²SCAN+rVV10", "starting_structure": "a calculated one from the Alexandria database"}, "ground_state": {"method": "r²SCAN+rVV10", "program": "our DFT code", "energy_above_hull_meV_per_atom": 55, "magnetic_order": "none"}, "run_times": {"this_property": ["Our DFT code, r²SCAN+rVV10 single point with Bader charges (8 atoms, 192 k-points): 10 s on 4 vCPUs (AMD EPYC)."]}}